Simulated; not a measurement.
{"formula": "Li5BiS4", "space_group": "Immm", "property": "electric field gradients and quadrupole couplings", "method": {"name": "r²SCAN", "program": "dft", "known_error": "In our tests on 74 crystals, 83 quadrupole couplings of various elements lay typically 10% from the measured ones, and within 25% four times in five, though small ones can be far off."}, "notes": ["The gradients are for atoms at rest. Vzz is the tensor's principal value of largest size. A coupling is the size of eQVzz/h, for the isotope's tabulated quadrupole moment Q (Stone, IAEA, INDC(NDS)-0833, 2021, and for Bi arXiv:2503.19488). A site's number counts its element's sites in the structure's order. The gradients are calculated with harder PAW data than usual, which can change the gradients at elements other than Bi by about a tenth.", "Spin–orbit coupling is left out, which can move the gradients at and beside Bi. In our tests it moved some heavy elements' by next to nothing, and Bi's in Bi₂Se₃ by over half.", "The remaining notes are on the crystal's structure and ground state.", "Without spin–orbit coupling, the gap in r²SCAN of a compound of Pb, Bi or Po can be far wider than the real one, as it is in PbTe and Bi₂Te₃.", "With spin–orbit coupling a gap in r²SCAN is usually too narrow, so it needn't be nearer the real one than the gap without."], "caution": "Some of these results are doubtful; see the notes after them.", "structure": {"cell": {"a": 3.937, "b": 7.223, "c": 13.436}, "sites": [["Li", "2a", 0, 0, 0], ["Li", "8l", 0, 0.2099, 0.3214], ["Bi", "2d", 0.5, 0, 0.5], ["S", "4h", 0, 0.2732, 0.5], ["S", "4j", 0.5, 0, 0.2865]], "relaxed_in": "r²SCAN", "starting_structure": "a calculated one from the Materials Project"}, "values": {"sites": {"Li1": {"Vzz_1e21_V_per_m2": 0.22, "asymmetry": 0.38, "isotope": "7Li", "quadrupole_coupling_size_MHz": 0.209, "highest_NQR_line_MHz": 0.107}, "Li2": {"Vzz_1e21_V_per_m2": 0.034, "asymmetry": 0.97, "isotope": "7Li", "quadrupole_coupling_size_MHz": 0.033, "highest_NQR_line_MHz": 0.019}, "Bi": {"Vzz_1e21_V_per_m2": -6.75, "asymmetry": 0.68, "Vzz_axis": "along a", "isotope": "209Bi", "quadrupole_coupling_size_MHz": 68.9, "highest_NQR_line_MHz": 11.0}, "S1": {"Vzz_1e21_V_per_m2": -4.93, "asymmetry": 0.21, "isotope": "33S", "quadrupole_coupling_size_MHz": 8.28, "highest_NQR_line_MHz": 4.17}, "S2": {"Vzz_1e21_V_per_m2": 4.33, "asymmetry": 0.56, "isotope": "33S", "quadrupole_coupling_size_MHz": 7.27, "highest_NQR_line_MHz": 3.82}}}, "ground_state": {"method": "r²SCAN", "program": "dft", "energy_above_hull_meV_per_atom": 53, "magnetic_order": "none"}, "notes_on_the_results": {"notes": ["By Löwdin's projections, Bi's p orbital along the axis of Vzz holds 0.74 electrons, and the two across it 0.73 each on average. These counts move charge from anions to cations, so they compare only between sites with like neighbours, and to about 0.03 electron. In our tests an imbalance of under 0.2 electron followed the gradient poorly.", "Where the asymmetry is near 1, Vzz's sign and axis say little.", "The remaining notes are on the crystal's structure and ground state.", "Learned potentials relaxed some other structures of this formula and put them higher, and DFT didn't calculate them, so one may still be lower."]}, "run_times": {"this_property": ["r²SCAN single point with electric field gradients (10 atoms, 225 k-points, 800 eV cutoff): 25 s on 4 vCPUs (Intel Xeon).", "r²SCAN single point (10 atoms, 225 k-points): 11 s on 4 vCPUs (Intel Xeon).", "Together these used 2.4 vCPU-minutes."]}}